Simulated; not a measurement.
{"formula": "Ag2BeSiS4", "space_group": "I-4", "property": "electric field gradients and quadrupole couplings", "method": {"name": "r²SCAN", "program": "dft", "known_error": "In our tests on 74 crystals, 83 quadrupole couplings of various elements lay typically 10% from the measured ones, and within 25% four times in five, though small ones can be far off."}, "notes": ["The gradients are for atoms at rest. Vzz is the tensor's principal value of largest size. A coupling is the size of eQVzz/h, for the isotope's tabulated quadrupole moment Q (Stone, IAEA, INDC(NDS)-0833, 2021). A site's number counts its element's sites in the structure's order.", "The remaining notes are on the crystal's structure and ground state.", "r²SCAN puts Cu's and Ag's filled d levels too high, so such a compound's gap is typically 0.6 to 1.1 eV too narrow, and can close."], "values": {"sites": {"Ag1": {"Vzz_1e21_V_per_m2": 5.91, "asymmetry": 0.0}, "Ag2": {"Vzz_1e21_V_per_m2": 8.54, "asymmetry": 0.0}, "Be": {"Vzz_1e21_V_per_m2": -0.011, "asymmetry": 0.0, "isotope": "9Be", "quadrupole_coupling_size_MHz": 0.014, "highest_NQR_line_MHz": 0.007}, "Si": {"Vzz_1e21_V_per_m2": -0.058, "asymmetry": 0.0}, "S": {"Vzz_1e21_V_per_m2": 9.92, "asymmetry": 0.38, "Vzz_axis": "towards a neighbouring Si", "isotope": "33S", "quadrupole_coupling_size_MHz": 16.7, "highest_NQR_line_MHz": 8.53}}}, "structure": {"cell": {"a": 5.63, "c": 9.645}, "sites": [["Ag", "2a", 0, 0, 0], ["Ag", "2c", 0, 0.5, 0.25], ["Be", "2b", 0, 0, 0.5], ["Si", "2d", 0, 0.5, 0.75], ["S", "8g", 0.1858, 0.25, 0.6232]], "relaxed_in": "r²SCAN", "starting_structure": "a calculated one from the Alexandria database"}, "ground_state": {"method": "r²SCAN", "program": "dft", "energy_above_hull_meV_per_atom": 0, "magnetic_order": "none"}, "notes_on_the_results": {"notes": ["By Löwdin's projections, S's p orbital along the axis of Vzz holds 1.34 electrons, and the two across it 1.68 each on average. These counts move charge from anions to cations, so they compare only between sites with like neighbours, and to about 0.03 electron. They can explain a change of tens of percent in a gradient, but no smaller one."]}, "run_times": {"this_property": ["r²SCAN single point with electric field gradients (8 atoms, 245 k-points): 13 s on 4 vCPUs (Intel Xeon).", "r²SCAN single point (8 atoms, 245 k-points): 14 s on 4 vCPUs (Intel Xeon).", "Together these used 1.8 vCPU-minutes."]}}